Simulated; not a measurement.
{"material": "AlN with Mg on 16.7% of the cation sites and Ge on 16.7% of the cation sites, stress-free", "series": ["AlN with 8 Mg on cation sites and 8 X on cation sites, in a cell of 48 formula units, stress-free: the element X changes", "AlN with 8 X on cation sites and 8 Ge on cation sites, in a cell of 48 formula units, stress-free: the element X changes", "AlN with n Mg on cation sites and n Ge on cation sites, in a cell of 48 formula units, stress-free: the number n changes"], "method": "Plane-wave PAW DFT in our DFT code, with static nuclei, in a neutral periodic cell of 48 formula units, Al32Mg8Ge8N48. Structures were searched with the learned potential PET-MAD, which also proposed the steps, and relaxed on r²SCAN+rVV10's forces at the k-point (¼, ¼, ¼). Values in r²SCAN, PBEsol and LDA are each relaxed again in that functional, on its own lattice, and HSE06's are single points on the r²SCAN+rVV10 structures. Energies, gaps and charges are taken on four k-points that include Γ, after a search for lower electronic states, which also tries spin in the main method, and in the others if the gap is narrow. A gap is between the last filled and the first empty level there, a defect's included. The smooth cutoff is centred at 570 eV, or 510 eV in HSE06. The cell's size and c/a are free, and it keeps its hexagonal or cubic shape. The cations are in one fixed quasi-random arrangement. Coordinations are Hoppe's effective ones, with their weighted bond lengths. The layered structure is the wurtzite's own cell, relaxed with each column's mean buckling held at zero, so it needn't be a minimum. Rock salt and zinc blende have a quasi-random arrangement of their own. Two cells' levels are lined up by the mean electrostatic potential at their N atoms. There is no vibrational, surface or interface energy.", "known_errors": ["The checks against measurements give mean differences, for r²SCAN+rVV10 unless another method is named. Our marks were set beforehand. A value's is in brackets, and changes between compositions or stresses have to be within 50% of their size, with 80% going the right way.", "The lattice constant a, against AlScN and GaScN films: 0.8% off on 13 values (mark 1%); the changes are 31% off; 9 of 9 go the right way. This met our marks.", "The ratio c/a, against AlScN, AlBN, GaScN and ZnMgO films: 0.9% off on 20 values (mark 1.5%); the changes are 33% off; 12 of 12 go the right way. This met our marks.", "The HSE06 gap, against AlScN, AlBN, AlYN and ZnMgO films: 12% off on 13 values (mark 10%); the changes are 39% off; 7 of 8 go the right way. This missed our marks.", "The dopant's share past which rock salt is lower than wurtzite, against where it first appears in films: 33% off on 4 values (mark 25%). This missed our marks. It's 49% against 35 to 40% in AlScN, 37% against 58% in ZnMgO, and 19% against 30% in AlCrN.", "Other dopants weren't checked, nor the effects of vacancies or strain.", "VASP's r²SCAN+rVV10 differs by 1% on 7 energies (of 339 meV per formula unit on average).", "In undoped crystals, on 33 energies (of 350 meV per formula unit on average), the differences from the RPA are 3% for r²SCAN+rVV10, 5% for r²SCAN, 9% for PBEsol, 6% for LDA and 4% for HSE06.", "A doped cell's stress-free phases are searched twice, the second time harder. So a lower form may remain.", "Another quasi-random arrangement of the dopants changed 36 energies between phases by 5% on average, and 27 meV per formula unit at most."], "energy_over_the_wurtzite_phase_meV_per_formula_unit": {"layered hexagonal (held flat)": {"r²SCAN+rVV10": 250.5, "r²SCAN": 261.2, "PBEsol": 217.2, "LDA": 214.9, "HSE06": 252.3, "methods_agree_on_the_sign": "yes"}, "rock salt": {"r²SCAN+rVV10": 331.5, "r²SCAN": 375.8, "PBEsol": 250.6, "LDA": 235.6, "HSE06": 341.7, "methods_agree_on_the_sign": "yes"}, "zinc blende": {"r²SCAN+rVV10": 21.3, "r²SCAN": 21.7, "PBEsol": 19.6, "LDA": 19.2, "HSE06": 25.3, "methods_agree_on_the_sign": "yes"}}, "lowest_of_these": {"r²SCAN+rVV10": "wurtzite", "r²SCAN": "wurtzite", "PBEsol": "wurtzite", "LDA": "wurtzite", "HSE06": "wurtzite"}, "changes": {"from": "AlN, stress-free", "the layered hexagonal (held flat) phase's energy over the wurtzite phase's, in meV per formula unit": {"r²SCAN+rVV10": 33.1, "r²SCAN": 33.8, "PBEsol": 32.5, "LDA": 33.7, "HSE06": 36.4, "methods_agree_on_the_sign": "yes"}, "the rock salt phase's energy over the wurtzite phase's, in meV per formula unit": {"r²SCAN+rVV10": 30.6, "r²SCAN": 33.6, "PBEsol": 41.9, "LDA": 41.6, "HSE06": 51.3, "methods_agree_on_the_sign": "yes"}, "the zinc blende phase's energy over the wurtzite phase's, in meV per formula unit": {"r²SCAN+rVV10": -26.6, "r²SCAN": -26.6, "PBEsol": -24.9, "LDA": -25.9, "HSE06": -27.0, "methods_agree_on_the_sign": "yes"}, "the wurtzite phase's gap, in eV": {"r²SCAN+rVV10": -2.23, "r²SCAN": -2.25, "PBEsol": -2.02, "LDA": -2.13, "HSE06": -2.09, "methods_agree_on_the_sign": "yes"}, "the wurtzite phase's last filled and first empty levels, in eV": {"HSE06": [1.15, -0.94]}}, "phases": {"wurtzite": {"search": "PET-MAD relaxed 51 starts, of which 51 kept this phase, and r²SCAN+rVV10 refined 2.", "r²SCAN+rVV10": {"a_A": 3.147, "c_A": 5.047, "c_over_a": 1.604, "mean_u": 0.381, "least_and_most_buckling_of_a_column_A": [0.45, 0.68], "volume_per_cation_site_A3": 21.64, "by_element": {"Al": {"coordination": 3.9, "bond_A": 1.889, "bader_charge_e": 2.5}, "Mg": {"coordination": 3.9, "bond_A": 2.035, "bader_charge_e": 1.7}, "Ge": {"coordination": 3.9, "bond_A": 1.872, "bader_charge_e": 2.06}, "N": {"coordination": 3.8, "bond_A": 1.902, "bader_charge_e": -2.29}}}, "r²SCAN": {"a_A": 3.151, "c_A": 5.055}, "PBEsol": {"a_A": 3.156, "c_A": 5.059}, "LDA": {"a_A": 3.13, "c_A": 5.018}, "gap_eV": {"r²SCAN+rVV10": 2.66, "r²SCAN": 2.65, "PBEsol": 2.09, "LDA": 2.29, "HSE06": 3.54}}, "layered hexagonal (held flat)": {"r²SCAN+rVV10": {"a_A": 3.33, "c_A": 4.223, "c_over_a": 1.268, "mean_u": 0.5, "least_and_most_buckling_of_a_column_A": [0.0, 0.0], "volume_per_cation_site_A3": 20.28, "by_element": {"Al": {"coordination": 4.5, "bond_A": 1.948, "bader_charge_e": 2.52}, "Mg": {"coordination": 4.8, "bond_A": 2.074, "bader_charge_e": 1.71}, "Ge": {"coordination": 4.4, "bond_A": 1.921, "bader_charge_e": 2.13}, "N": {"coordination": 4.5, "bond_A": 1.959, "bader_charge_e": -2.32}}}, "r²SCAN": {"a_A": 3.334, "c_A": 4.231}, "PBEsol": {"a_A": 3.344, "c_A": 4.231}, "LDA": {"a_A": 3.317, "c_A": 4.19}, "gap_eV": {"r²SCAN+rVV10": 2.22, "r²SCAN": 2.22, "PBEsol": 1.66, "LDA": 1.71, "HSE06": 3.05}, "last_filled_and_first_empty_levels'_shifts_from_the_wurtzite_phase_eV": {"HSE06": [0.41, -0.08]}}, "rock salt": {"search": "PET-MAD relaxed 51 starts, of which 51 kept this phase, and r²SCAN+rVV10 refined 2.", "r²SCAN+rVV10": {"a_A": 4.096, "volume_per_cation_site_A3": 17.18, "by_element": {"Al": {"coordination": 5.9, "bond_A": 2.035, "bader_charge_e": 2.54}, "Ge": {"coordination": 5.9, "bond_A": 2.012, "bader_charge_e": 2.17}, "Mg": {"coordination": 5.9, "bond_A": 2.117, "bader_charge_e": 1.72}, "N": {"coordination": 5.9, "bond_A": 2.042, "bader_charge_e": -2.34}}}, "r²SCAN": {"a_A": 4.102}, "PBEsol": {"a_A": 4.109}, "LDA": {"a_A": 4.073}, "gap_eV": {"r²SCAN+rVV10": 3.01, "r²SCAN": 2.99, "PBEsol": 2.37, "LDA": 2.45, "HSE06": 3.79}, "last_filled_and_first_empty_levels'_shifts_from_the_wurtzite_phase_eV": {"HSE06": [-0.16, 0.09]}}, "zinc blende": {"search": "PET-MAD relaxed 51 starts, of which 51 kept this phase, and r²SCAN+rVV10 refined 2.", "r²SCAN+rVV10": {"a_A": 4.424, "volume_per_cation_site_A3": 21.65, "by_element": {"Al": {"coordination": 3.9, "bond_A": 1.89, "bader_charge_e": 2.49}, "Ge": {"coordination": 3.9, "bond_A": 1.877, "bader_charge_e": 2.04}, "Mg": {"coordination": 4.0, "bond_A": 2.035, "bader_charge_e": 1.69}, "N": {"coordination": 3.8, "bond_A": 1.904, "bader_charge_e": -2.28}}}, "r²SCAN": {"a_A": 4.431}, "PBEsol": {"a_A": 4.437}, "LDA": {"a_A": 4.4}, "gap_eV": {"r²SCAN+rVV10": 3.1, "r²SCAN": 3.11, "PBEsol": 2.5, "LDA": 2.6, "HSE06": 3.88}, "last_filled_and_first_empty_levels'_shifts_from_the_wurtzite_phase_eV": {"HSE06": [-0.38, -0.04]}}}, "r²SCAN+rVV10_structure_of_the_wurtzite_phase": {"cell_A": [[9.44, 0.0, 0.0], [0.0, 10.9, 0.0], [0.0, 0.0, 10.094]], "fractional_positions": {"Al": "0.9963 0.9989 0.9980; 0.1680 0.2460 0.0023; 0.0035 0.1628 0.2494; 0.9980 0.0007 0.5016; 0.1665 0.2495 0.5029; 0.0005 0.1667 0.7485; 0.1632 0.4135 0.7462; 0.9943 0.6684 0.2530; 0.1665 0.9214 0.2494; 0.0006 0.4991 0.5073; 0.9957 0.6663 0.7467; 0.1653 0.9181 0.7485; 0.3299 0.1640 0.2511; 0.4985 0.4160 0.2508; 0.4999 0.2475 0.5019; 0.3339 0.5006 0.0024; 0.5026 0.7487 0.9924; 0.5036 0.9230 0.2539; 0.5074 0.7560 0.5047; 0.5015 0.9139 0.7509; 0.8359 0.2483 0.9953; 0.6661 0.1644 0.2523; 0.6668 0.0005 0.5013; 0.8340 0.2450 0.5027; 0.6649 0.1677 0.7452; 0.8333 0.4153 0.7460; 0.6657 0.5001 0.9962; 0.8305 0.9213 0.2544; 0.6672 0.5000 0.5057; 0.8320 0.7550 0.5050; 0.6687 0.6666 0.7500; 0.8346 0.9210 0.7507", "Mg": "0.1670 0.4111 0.2492; 0.3377 0.9981 0.9942; 0.3362 0.0008 0.4997; 0.3355 0.1642 0.7448; 0.5032 0.4146 0.7485; 0.3363 0.6717 0.7485; 0.6666 0.0008 0.9952; 0.8275 0.7558 0.9936", "Ge": "0.0004 0.4986 0.9972; 0.1683 0.7493 0.9967; 0.1583 0.7537 0.5036; 0.4991 0.2528 0.0005; 0.3354 0.6658 0.2487; 0.3291 0.4941 0.5072; 0.8341 0.4141 0.2515; 0.6700 0.6683 0.2541", "N": "0.9979 0.9974 0.1899; 0.1643 0.2385 0.1865; 0.9996 0.1663 0.4376; 0.1638 0.4203 0.4488; 0.0014 0.0027 0.6874; 0.1537 0.2546 0.6873; 0.0019 0.1674 0.9399; 0.1650 0.4174 0.9446; 0.9870 0.5058 0.1854; 0.1663 0.7465 0.1908; 0.9986 0.6638 0.4409; 0.1529 0.9074 0.4342; 0.9975 0.5008 0.6932; 0.1523 0.7528 0.6842; 0.0104 0.6591 0.9378; 0.1547 0.9062 0.9394; 0.3343 0.9965 0.2042; 0.5022 0.2521 0.1923; 0.3323 0.1816 0.4356; 0.4988 0.4232 0.4392; 0.3322 0.9842 0.6995; 0.5119 0.2460 0.6798; 0.3369 0.1802 0.9487; 0.4991 0.4187 0.9559; 0.3425 0.5070 0.1913; 0.5027 0.7472 0.1926; 0.3302 0.6673 0.4396; 0.5139 0.9099 0.4363; 0.3224 0.4970 0.6857; 0.5149 0.7507 0.6837; 0.3302 0.6653 0.9542; 0.5036 0.9023 0.9343; 0.6685 0.0027 0.2002; 0.8338 0.2534 0.1886; 0.6690 0.1694 0.4379; 0.8350 0.4164 0.4374; 0.6693 0.0016 0.6893; 0.8350 0.2506 0.6899; 0.6652 0.1841 0.9367; 0.8369 0.4181 0.9407; 0.6698 0.5004 0.1931; 0.8302 0.7512 0.2021; 0.6687 0.6637 0.4387; 0.8345 0.9172 0.4434; 0.6812 0.5055 0.6861; 0.8345 0.7513 0.6915; 0.6568 0.6565 0.9373; 0.8435 0.9248 0.9309"}}, "run_times": ["one phase's search with PET-MAD, and its r²SCAN+rVV10 relaxations in our DFT code, 6 runs (96 atoms): 87 to 369 s each on 8 vCPUs (AMD EPYC, AMD EPYC 9755, Intel Xeon).", "one route's r²SCAN+rVV10 relaxations and elastic bands in our DFT code, with starts and steps from PET-MAD (96 atoms): 675 s on 8 vCPUs (AMD EPYC 9755).", "r²SCAN+rVV10 single points in our DFT code, with a search for lower electronic states and Bader charges (96 atoms): 421 s on 8 vCPUs (AMD EPYC 9755).", "the phases, bands and saddle relaxed again in r²SCAN, in our DFT code, with steps from PET-MAD (96 atoms): 558 s on 8 vCPUs (AMD EPYC 9755).", "r²SCAN single points in our DFT code, with a search for lower electronic states (96 atoms): 94 s on 8 vCPUs (AMD EPYC 9755).", "the phases, bands and saddle relaxed again in PBEsol, in our DFT code, with steps from PET-MAD (96 atoms): 325 s on 8 vCPUs (AMD EPYC 9755).", "PBEsol single points in our DFT code, with a search for lower electronic states (96 atoms): 94 s on 8 vCPUs (AMD EPYC 9755).", "the phases, bands and saddle relaxed again in LDA, in our DFT code, with steps from PET-MAD (96 atoms): 345 s on 8 vCPUs (AMD EPYC 9755).", "LDA single points in our DFT code, with a search for lower electronic states (96 atoms): 59 s on 8 vCPUs (AMD EPYC 9755).", "HSE06 single points in our DFT code, with a search for lower electronic states (96 atoms): 33 s on one H100."]}